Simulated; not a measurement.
{"material": "amorphous Zr₀.₈Ca₀.₂O₁.₈ on 4H-SiC", "family": "amorphous insulators on GaN and silicon carbide", "design": {"channel": "4H-SiC", "host": "Zr", "guest": "Ca", "share": 0.2, "nitrogen": 0}, "what": "one periodic stack of amorphous Zr₀.₈Ca₀.₂O₁.₈ and 4H-SiC(0001), with two interfaces", "formula": "Ca7Zr28C120H24O75Si120", "method": "Quenched from the melt with the learned potential PET-MAD, and partly relaxed in r²SCAN with the channel's inner planes held. The barriers use this stack's line-up, HSE06 edges for the channel, and dielectric-dependent PBE0 edges for the vibrating glass. The channel is two mirrored halves, whose backs are capped with hydrogen and face each other across a gap.", "check_against_measurements": {"summary": "Barriers for holes were compared with 18 photoemission values from three groups, mostly of simple oxides on GaN. A change of insulator within one group's values was 0.63 eV off, against 1.03 eV for predicting no change, but among the metal oxides alone it was hardly better than predicting no change. Barriers for electrons failed the same check (1.6 eV off, no better than no change), and oxynitrides, the interface's own dipole and the other properties are unchecked.", "properties": {"barrier for holes": {"bar": "missed, with an error in a change of 0.63 eV, where 0.5 was allowed and predicting no change gives 1.03", "least_change_taken_as_resolved": "0.65 eV"}}, "failed": {"barrier for electrons": "an error in a change of 1.63 eV, against a bar of 0.50 and 1.60 for predicting no change"}}, "known_limit": "Against 12 measured cases on GaN and SiC, ten of this method's conduction edges were within about 0.8 eV, as often high as low. MgO's was about 3 eV too low, and that of an oxide of Al and Ti 1.5 eV too high. So a change in the barrier for electrons between insulators was no better than predicting none.", "caveats": ["By our own rule, a cell is partly crystallised if its cations' strongest Bragg peak is over half a perfect crystal's. Glassy ones have 0.15 to 0.4 of it, and some lie between.", "The hybrid's gaps of these glasses can miss those of real films by about 2 eV either way. Silica's is 9.9 eV against a measured 8.9 (Afanas'ev and Stesmans, 2000), and MgO's barriers on GaN are 2.3 eV for holes and 0.1 for electrons, against a measured 1.2 and 2.8 (Supardan and colleagues, 2019)."], "quench_ps": 13.8, "partly_crystallised": false, "strongest_bragg_peak_of_the_cations": 0.35, "barriers_ev": {"electrons": 0.506, "holes": 2.175}, "r2scan_gap_at_one_k_point_ev": 2.823, "largest_force_left_ev_angstrom": 0.115, "structure_from_learned_potential": {"lattice_angstrom": [[9.228, 5.328, 0.0], [-9.228, 5.328, 0.0], [0.0, 0.0, 44.262]], "sites_fractional": [["Si", 0.0046, 0.5031, 0.6204], ["Si", 0.1678, 0.8379, 0.6174], ["Si", 0.0032, 0.0046, 0.6198], ["Si", 0.1694, 0.3387, 0.6193], ["Si", 0.3347, 0.6697, 0.619], ["Si", 0.3363, 0.172, 0.6188], ["Si", 0.5032, 0.5053, 0.6196], ["Si", 0.6699, 0.8372, 0.6194], ["Si", 0.505, 0.0084, 0.6183], ["Si", 0.6684, 0.3374, 0.6191], ["Si", 0.8382, 0.676, 0.6211], ["Si", 0.8362, 0.1708, 0.6184], ["C", 0.1683, 0.6692, 0.6049], ["C", 0.3367, 0.0054, 0.6045], ["C", 0.1688, 0.1709, 0.6054], ["C", 0.3358, 0.5041, 0.605], ["C", 0.5024, 0.8378, 0.6056], ["C", 0.5023, 0.338, 0.605], ["C", 0.6704, 0.6711, 0.6055], ["C", 0.8361, 0.0029, 0.6051], ["C", 0.6701, 0.1723, 0.6043], ["C", 0.8373, 0.5061, 0.6069], ["C", 0.0013, 0.8383, 0.6048], ["C", 0.0029, 0.3375, 0.605], ["Si", 0.1666, 0.6665, 0.5623], ["Si", 0.334, 0.0011, 0.562], ["Si", 0.1667, 0.1672, 0.5625], ["Si", 0.3336, 0.5006, 0.5624], ["Si", 0.5003, 0.8339, 0.5625], ["Si", 0.5003, 0.3342, 0.5623], ["Si", 0.6676, 0.6674, 0.5626], ["Si", 0.8338, 0.0001, 0.5624], ["Si", 0.6671, 0.1676, 0.562], ["Si", 0.8342, 0.5014, 0.5631], ["Si", 0.9995, 0.8339, 0.5623], ["Si", 0.0005, 0.3342, 0.5624], ["C", 0.1667, 0.5, 0.5482], ["C", 0.3333, 0.8333, 0.5482], ["C", 0.1667, 1.0, 0.5482], ["C", 0.3333, 0.3333, 0.5482], ["C", 0.5, 0.6667, 0.5482], ["C", 0.5, 0.1667, 0.5482], ["C", 0.6667, 0.5, 0.5482], ["C", 0.8333, 0.8333, 0.5482], ["C", 0.6667, 1.0, 0.5482], ["C", 0.8333, 0.3333, 0.5482], ["C", 0.0, 0.6667, 0.5482], ["C", 0.0, 0.1667, 0.5482], ["Si", 0.1667, 0.5, 0.5054], ["Si", 0.3333, 0.8333, 0.5054], ["Si", 0.1667, 1.0, 0.5054], ["Si", 0.3333, 0.3333, 0.5054], ["Si", 0.5, 0.6667, 0.5054], ["Si", 0.5, 0.1667, 0.5054], ["Si", 0.6667, 0.5, 0.5054], ["Si", 0.8333, 0.8333, 0.5054], ["Si", 0.6667, 1.0, 0.5054], ["Si", 0.8333, 0.3333, 0.5054], ["Si", 0.0, 0.6667, 0.5054], ["Si", 0.0, 0.1667, 0.5054], ["C", 0.1667, 0.6667, 0.4911], ["C", 0.3333, 0.0, 0.4911], ["C", 0.1667, 0.1667, 0.4911], ["C", 0.3333, 0.5, 0.4911], ["C", 0.5, 0.8333, 0.4911], ["C", 0.5, 0.3333, 0.4911], ["C", 0.6667, 0.6667, 0.4911], ["C", 0.8333, 0.0, 0.4911], ["C", 0.6667, 0.1667, 0.4911], ["C", 0.8333, 0.5, 0.4911], ["C", 0.0, 0.8333, 0.4911], ["C", 0.0, 0.3333, 0.4911], ["Si", 0.1667, 0.6667, 0.4485], ["Si", 0.3333, 0.0, 0.4485], ["Si", 0.1667, 0.1667, 0.4485], ["Si", 0.3333, 0.5, 0.4485], ["Si", 0.5, 0.8333, 0.4485], ["Si", 0.5, 0.3333, 0.4485], ["Si", 0.6667, 0.6667, 0.4485], ["Si", 0.8333, 0.0, 0.4485], ["Si", 0.6667, 0.1667, 0.4485], ["Si", 0.8333, 0.5, 0.4485], ["Si", 0.0, 0.8333, 0.4485], ["Si", 0.0, 0.3333, 0.4485], ["C", 1.0, 0.5, 0.4344], ["C", 0.1667, 0.8333, 0.4344], ["C", 0.0, 0.0, 0.4344], ["C", 0.1667, 0.3333, 0.4344], ["C", 0.3333, 0.6667, 0.4344], ["C", 0.3333, 0.1667, 0.4344], ["C", 0.5, 0.5, 0.4344], ["C", 0.6667, 0.8333, 0.4344], ["C", 0.5, 1.0, 0.4344], ["C", 0.6667, 0.3333, 0.4344], ["C", 0.8333, 0.6667, 0.4344], ["C", 0.8333, 0.1667, 0.4344], ["Si", 1.0, 0.5, 0.3916], ["Si", 0.1667, 0.8333, 0.3916], ["Si", 0.0, 0.0, 0.3916], ["Si", 0.1667, 0.3333, 0.3916], ["Si", 0.3333, 0.6667, 0.3916], ["Si", 0.3333, 0.1667, 0.3916], ["Si", 0.5, 0.5, 0.3916], ["Si", 0.6667, 0.8333, 0.3916], ["Si", 0.5, 1.0, 0.3916], ["Si", 0.6667, 0.3333, 0.3916], ["Si", 0.8333, 0.6667, 0.3916], ["Si", 0.8333, 0.1667, 0.3916], ["C", 0.1667, 0.6667, 0.3773], ["C", 0.3333, 0.0, 0.3773], ["C", 0.1667, 0.1667, 0.3773], ["C", 0.3333, 0.5, 0.3773], ["C", 0.5, 0.8333, 0.3773], ["C", 0.5, 0.3333, 0.3773], ["C", 0.6667, 0.6667, 0.3773], ["C", 0.8333, 0.0, 0.3773], ["C", 0.6667, 0.1667, 0.3773], ["C", 0.8333, 0.5, 0.3773], ["C", 0.0, 0.8333, 0.3773], ["C", 0.0, 0.3333, 0.3773], ["H", 0.1667, 0.6667, 0.3532], ["H", 0.3333, 0.0, 0.3532], ["H", 0.1667, 0.1667, 0.3532], ["H", 0.3333, 0.5, 0.3532], ["H", 0.5, 0.8333, 0.3532], ["H", 0.5, 0.3333, 0.3532], ["H", 0.6667, 0.6667, 0.3532], ["H", 0.8333, 0.0, 0.3532], ["H", 0.6667, 0.1667, 0.3532], ["H", 0.8333, 0.5, 0.3532], ["H", 0.0, 0.8333, 0.3532], ["H", 0.0, 0.3333, 0.3532], ["Si", 0.9961, 0.4972, 0.9991], ["Si", 0.1624, 0.8331, 0.0002], ["Si", 0.9917, 0.995, 0.9997], ["Si", 0.164, 0.3373, 0.0002], ["Si", 0.3314, 0.6716, 0.0007], ["Si", 0.3314, 0.1639, 0.9984], ["Si", 0.4937, 0.5011, 0.9982], ["Si", 0.663, 0.8314, 0.9997], ["Si", 0.4983, 0.9989, 1.0], ["Si", 0.665, 0.3342, 0.9987], ["Si", 0.8307, 0.6617, 0.9998], ["Si", 0.8303, 0.1641, 0.999], ["C", 0.1623, 0.6663, 0.0137], ["C", 0.3309, 0.9995, 0.014], ["C", 0.1635, 0.1659, 0.0119], ["C", 0.3307, 0.5023, 0.0141], ["C", 0.4989, 0.8339, 0.0145], ["C", 0.4962, 0.3335, 0.0122], ["C", 0.6633, 0.6637, 0.0128], ["C", 0.8295, 0.9983, 0.0143], ["C", 0.6649, 0.1673, 0.0131], ["C", 0.8307, 0.4974, 0.0143], ["C", 0.9957, 0.8316, 0.0141], ["C", 0.9965, 0.3314, 0.0138], ["Si", 0.1657, 0.6665, 0.0567], ["Si", 0.333, 0.0001, 0.0567], ["Si", 0.1662, 0.1665, 0.0562], ["Si", 0.3332, 0.5005, 0.0568], ["Si", 0.5, 0.8336, 0.057], ["Si", 0.4994, 0.3335, 0.0561], ["Si", 0.6659, 0.6658, 0.0563], ["Si", 0.8327, 0.9997, 0.0568], ["Si", 0.6666, 0.167, 0.0564], ["Si", 0.8328, 0.4994, 0.0568], ["Si", 0.9991, 0.8329, 0.0569], ["Si", 0.9992, 0.3329, 0.0567], ["C", 0.1667, 0.5, 0.071], ["C", 0.3333, 0.8333, 0.071], ["C", 0.1667, 1.0, 0.071], ["C", 0.3333, 0.3333, 0.071], ["C", 0.5, 0.6667, 0.071], ["C", 0.5, 0.1667, 0.071], ["C", 0.6667, 0.5, 0.071], ["C", 0.8333, 0.8333, 0.071], ["C", 0.6667, 1.0, 0.071], ["C", 0.8333, 0.3333, 0.071], ["C", 0.0, 0.6667, 0.071], ["C", 0.0, 0.1667, 0.071], ["Si", 0.1667, 0.5, 0.1138], ["Si", 0.3333, 0.8333, 0.1138], ["Si", 0.1667, 1.0, 0.1138], ["Si", 0.3333, 0.3333, 0.1138], ["Si", 0.5, 0.6667, 0.1138], ["Si", 0.5, 0.1667, 0.1138], ["Si", 0.6667, 0.5, 0.1138], ["Si", 0.8333, 0.8333, 0.1138], ["Si", 0.6667, 1.0, 0.1138], ["Si", 0.8333, 0.3333, 0.1138], ["Si", 0.0, 0.6667, 0.1138], ["Si", 0.0, 0.1667, 0.1138], ["C", 0.1667, 0.6667, 0.128], ["C", 0.3333, 0.0, 0.128], ["C", 0.1667, 0.1667, 0.128], ["C", 0.3333, 0.5, 0.128], ["C", 0.5, 0.8333, 0.128], ["C", 0.5, 0.3333, 0.128], ["C", 0.6667, 0.6667, 0.128], ["C", 0.8333, 0.0, 0.128], ["C", 0.6667, 0.1667, 0.128], ["C", 0.8333, 0.5, 0.128], ["C", 0.0, 0.8333, 0.128], ["C", 0.0, 0.3333, 0.128], ["Si", 0.1667, 0.6667, 0.1707], ["Si", 0.3333, 0.0, 0.1707], ["Si", 0.1667, 0.1667, 0.1707], ["Si", 0.3333, 0.5, 0.1707], ["Si", 0.5, 0.8333, 0.1707], ["Si", 0.5, 0.3333, 0.1707], ["Si", 0.6667, 0.6667, 0.1707], ["Si", 0.8333, 0.0, 0.1707], ["Si", 0.6667, 0.1667, 0.1707], ["Si", 0.8333, 0.5, 0.1707], ["Si", 0.0, 0.8333, 0.1707], ["Si", 0.0, 0.3333, 0.1707], ["C", 1.0, 0.5, 0.1848], ["C", 0.1667, 0.8333, 0.1848], ["C", 0.0, 0.0, 0.1848], ["C", 0.1667, 0.3333, 0.1848], ["C", 0.3333, 0.6667, 0.1848], ["C", 0.3333, 0.1667, 0.1848], ["C", 0.5, 0.5, 0.1848], ["C", 0.6667, 0.8333, 0.1848], ["C", 0.5, 1.0, 0.1848], ["C", 0.6667, 0.3333, 0.1848], ["C", 0.8333, 0.6667, 0.1848], ["C", 0.8333, 0.1667, 0.1848], ["Si", 1.0, 0.5, 0.2275], ["Si", 0.1667, 0.8333, 0.2275], ["Si", 0.0, 0.0, 0.2275], ["Si", 0.1667, 0.3333, 0.2275], ["Si", 0.3333, 0.6667, 0.2275], ["Si", 0.3333, 0.1667, 0.2275], ["Si", 0.5, 0.5, 0.2275], ["Si", 0.6667, 0.8333, 0.2275], ["Si", 0.5, 1.0, 0.2275], ["Si", 0.6667, 0.3333, 0.2275], ["Si", 0.8333, 0.6667, 0.2275], ["Si", 0.8333, 0.1667, 0.2275], ["C", 0.1667, 0.6667, 0.2418], ["C", 0.3333, 0.0, 0.2418], ["C", 0.1667, 0.1667, 0.2418], ["C", 0.3333, 0.5, 0.2418], ["C", 0.5, 0.8333, 0.2418], ["C", 0.5, 0.3333, 0.2418], ["C", 0.6667, 0.6667, 0.2418], ["C", 0.8333, 0.0, 0.2418], ["C", 0.6667, 0.1667, 0.2418], ["C", 0.8333, 0.5, 0.2418], ["C", 0.0, 0.8333, 0.2418], ["C", 0.0, 0.3333, 0.2418], ["H", 0.1667, 0.6667, 0.266], ["H", 0.3333, 0.0, 0.266], ["H", 0.1667, 0.1667, 0.266], ["H", 0.3333, 0.5, 0.266], ["H", 0.5, 0.8333, 0.266], ["H", 0.5, 0.3333, 0.266], ["H", 0.6667, 0.6667, 0.266], ["H", 0.8333, 0.0, 0.266], ["H", 0.6667, 0.1667, 0.266], ["H", 0.8333, 0.5, 0.266], ["H", 0.0, 0.8333, 0.266], ["H", 0.0, 0.3333, 0.266], ["Zr", 0.6743, 0.2815, 0.7526], ["O", 0.8494, 0.695, 0.6584], ["O", 0.938, 0.6539, 0.7871], ["O", 0.1719, 0.8424, 0.6539], ["O", 0.3115, 0.3704, 0.9042], ["Zr", 0.7047, 0.0258, 0.6868], ["Zr", 0.6315, 0.1894, 0.8708], ["O", 0.1596, 0.8433, 0.9628], ["O", 0.9156, 0.6927, 0.8593], ["O", 0.8246, 0.8326, 0.9094], ["O", 0.479, 0.2515, 0.8551], ["O", 0.4907, 0.1125, 0.7638], ["Zr", 0.0957, 0.6719, 0.8699], ["O", 0.4911, 0.9878, 0.8499], ["O", 0.366, 0.4277, 0.8242], ["O", 0.8479, 0.2989, 0.7753], ["Zr", 0.2746, 0.0962, 0.7491], ["O", 0.1047, 0.2906, 0.8493], ["O", 0.6983, 0.5152, 0.9051], ["O", 0.6653, 0.1582, 0.7126], ["O", 0.7971, 0.1403, 0.8488], ["O", 0.2509, 0.6788, 0.7711], ["O", 0.6607, 0.3336, 0.6561], ["O", 0.3304, 0.6771, 0.9634], ["O", 0.5085, 0.8485, 0.7908], ["Zr", 0.5096, 0.2153, 0.6895], ["O", 0.1713, 0.3414, 0.6565], ["O", 0.1649, 0.8316, 0.8364], ["O", 0.8272, 0.1504, 0.9621], ["O", 0.3538, 0.2468, 0.7129], ["O", 0.687, 0.6948, 0.7153], ["Zr", 0.3113, 0.5225, 0.9367], ["Zr", 0.0732, 0.6731, 0.7532], ["Zr", 0.1442, 0.4842, 0.6931], ["O", 0.3356, 0.5337, 0.7094], ["Zr", 0.9048, 0.3211, 0.8221], ["O", 0.6533, 0.4334, 0.7765], ["Zr", 0.9603, 0.8081, 0.8213], ["O", 0.0374, 0.5052, 0.843], ["O", 0.7943, 0.3147, 0.8992], ["Ca", 0.2798, 0.041, 0.8671], ["O", 0.509, 0.0198, 0.6559], ["Ca", 0.3646, 0.9416, 0.806], ["O", 0.7144, 0.3165, 0.8296], ["O", 0.3319, 0.1546, 0.9605], ["Ca", 0.1458, 0.1692, 0.9338], ["O", 0.6616, 0.8346, 0.9629], ["O", 0.2301, 0.5721, 0.8969], ["Ca", 0.7358, 0.944, 0.804], ["Ca", 0.8422, 0.5124, 0.6876], ["Zr", 0.2913, 0.47, 0.8659], ["O", 0.488, 0.9916, 0.9631], ["Zr", 0.0237, 0.2856, 0.7557], ["O", 0.1552, 0.9814, 0.9114], ["Zr", 0.5174, 0.656, 0.6888], ["O", 0.3447, 0.1927, 0.7955], ["O", 0.6561, 0.5767, 0.8349], ["O", 0.6695, 0.3459, 0.9614], ["O", 0.003, 0.4559, 0.73], ["Ca", 0.4328, 0.883, 0.7457], ["O", 0.2006, 0.8937, 0.7628], ["Zr", 0.1734, 0.1806, 0.6866], ["O", 0.0145, 0.5001, 0.6576], ["Zr", 0.9407, 0.079, 0.8623], ["O", 0.3386, 0.1786, 0.6562], ["Zr", 0.3217, 0.8483, 0.681], ["O", 0.2954, 0.8409, 0.8952], ["O", 0.5104, 0.6519, 0.8846], ["O", 0.171, 0.3558, 0.9624], ["O", 0.9987, 0.6541, 0.9114], ["O", 0.8398, 0.8274, 0.7844], ["Zr", 0.3792, 0.6244, 0.795], ["O", 0.4717, 0.1358, 0.9055], ["O", 0.8298, 0.1645, 0.6549], ["O", 0.6298, 0.9689, 0.9001], ["O", 0.9766, 0.9808, 0.962], ["O", 0.5384, 0.6165, 0.7728], ["O", 0.1334, 0.1647, 0.7621], ["O", 0.1003, 0.999, 0.7122], ["Zr", 0.8381, 0.4601, 0.931], ["O", 0.813, 0.8717, 0.8461], ["Zr", 0.548, 0.3804, 0.8192], ["O", 0.0117, 0.0096, 0.6572], ["Zr", 0.7121, 0.6659, 0.8771], ["O", 0.3324, 0.6712, 0.6566], ["O", 0.4723, 0.5021, 0.9606], ["Zr", 0.3412, 0.9806, 0.9341], ["O", 0.1752, 0.4144, 0.7844], ["O", 0.6704, 0.8387, 0.6568], ["O", 0.3495, 0.6691, 0.8407], ["O", 0.8358, 0.986, 0.7099], ["Ca", 0.4999, 0.3459, 0.9283], ["Zr", 0.1821, 0.2322, 0.8075], ["O", 0.3698, 0.0135, 0.7092], ["Zr", 0.4554, 0.8185, 0.8769], ["O", 0.1915, 0.6985, 0.7097], ["Zr", 0.9787, 0.8151, 0.9332], ["O", 0.9518, 0.1654, 0.7995], ["O", 0.0904, 0.0403, 0.8352], ["O", 0.5067, 0.5172, 0.6562], ["O", 0.9551, 0.1186, 0.9051], ["O", 0.08, 0.2775, 0.7111], ["O", 0.5094, 0.8438, 0.7014], ["Zr", 0.7341, 0.6469, 0.7602], ["O", 0.987, 0.486, 0.9625], ["Zr", 0.9014, 0.848, 0.696], ["Zr", 0.7724, 0.988, 0.9325], ["O", 0.92, 0.6984, 0.7254], ["O", 0.8424, 0.6559, 0.9626], ["O", 0.6458, 0.3841, 0.7168]]}, "structure_after_r2scan": {"lattice_angstrom": [[9.228, 5.328, 0.0], [-9.228, 5.328, 0.0], [0.0, 0.0, 44.262]], "sites_fractional": [["Si", 0.0032, 0.5001, 0.6206], ["Si", 0.1665, 0.8352, 0.6178], ["Si", 0.0011, 0.0011, 0.62], ["Si", 0.1679, 0.3354, 0.6195], ["Si", 0.3336, 0.6671, 0.6188], ["Si", 0.3352, 0.1691, 0.6191], ["Si", 0.5017, 0.5021, 0.6194], ["Si", 0.6684, 0.8346, 0.6194], ["Si", 0.5033, 0.0053, 0.6187], ["Si", 0.6662, 0.3344, 0.6197], ["Si", 0.8364, 0.6724, 0.6215], ["Si", 0.8348, 0.1681, 0.6189], ["C", 0.1671, 0.6671, 0.6051], ["C", 0.3353, 0.0027, 0.6048], ["C", 0.1676, 0.168, 0.6057], ["C", 0.3343, 0.5013, 0.6052], ["C", 0.5013, 0.8356, 0.6056], ["C", 0.501, 0.3353, 0.6052], ["C", 0.6692, 0.6686, 0.6057], ["C", 0.8348, 0.0007, 0.6053], ["C", 0.6688, 0.17, 0.6048], ["C", 0.8355, 0.503, 0.6073], ["C", 0.0001, 0.8353, 0.6052], ["C", 0.0016, 0.3347, 0.6053], ["Si", 0.1664, 0.6661, 0.5624], ["Si", 0.3339, 0.0007, 0.5622], ["Si", 0.1666, 0.1667, 0.5626], ["Si", 0.3333, 0.5001, 0.5624], ["Si", 0.5002, 0.8337, 0.5625], ["Si", 0.5001, 0.3336, 0.5624], ["Si", 0.6675, 0.6671, 0.5627], ["Si", 0.8337, 0.9998, 0.5625], ["Si", 0.6669, 0.1673, 0.5623], ["Si", 0.8338, 0.5007, 0.5633], ["Si", 0.9993, 0.8334, 0.5625], ["Si", 0.0003, 0.3336, 0.5625], ["C", 0.1667, 0.5, 0.5482], ["C", 0.3333, 0.8333, 0.5482], ["C", 0.1667, 1.0, 0.5482], ["C", 0.3333, 0.3333, 0.5482], ["C", 0.5, 0.6667, 0.5482], ["C", 0.5, 0.1667, 0.5482], ["C", 0.6667, 0.5, 0.5482], ["C", 0.8333, 0.8333, 0.5482], ["C", 0.6667, 1.0, 0.5482], ["C", 0.8333, 0.3333, 0.5482], ["C", 0.0, 0.6667, 0.5482], ["C", 0.0, 0.1667, 0.5482], ["Si", 0.1667, 0.5, 0.5054], ["Si", 0.3333, 0.8333, 0.5054], ["Si", 0.1667, 1.0, 0.5054], ["Si", 0.3333, 0.3333, 0.5054], ["Si", 0.5, 0.6667, 0.5054], ["Si", 0.5, 0.1667, 0.5054], ["Si", 0.6667, 0.5, 0.5054], ["Si", 0.8333, 0.8333, 0.5054], ["Si", 0.6667, 1.0, 0.5054], ["Si", 0.8333, 0.3333, 0.5054], ["Si", 0.0, 0.6667, 0.5054], ["Si", 0.0, 0.1667, 0.5054], ["C", 0.1667, 0.6667, 0.4911], ["C", 0.3333, 0.0, 0.4911], ["C", 0.1667, 0.1667, 0.4911], ["C", 0.3333, 0.5, 0.4911], ["C", 0.5, 0.8333, 0.4911], ["C", 0.5, 0.3333, 0.4911], ["C", 0.6667, 0.6667, 0.4911], ["C", 0.8333, 0.0, 0.4911], ["C", 0.6667, 0.1667, 0.4911], ["C", 0.8333, 0.5, 0.4911], ["C", 0.0, 0.8333, 0.4911], ["C", 0.0, 0.3333, 0.4911], ["Si", 0.1667, 0.6667, 0.4485], ["Si", 0.3333, 0.0, 0.4485], ["Si", 0.1667, 0.1667, 0.4485], ["Si", 0.3333, 0.5, 0.4485], ["Si", 0.5, 0.8333, 0.4485], ["Si", 0.5, 0.3333, 0.4485], ["Si", 0.6667, 0.6667, 0.4485], ["Si", 0.8333, 0.0, 0.4485], ["Si", 0.6667, 0.1667, 0.4485], ["Si", 0.8333, 0.5, 0.4485], ["Si", 0.0, 0.8333, 0.4485], ["Si", 0.0, 0.3333, 0.4485], ["C", 1.0, 0.5, 0.4344], ["C", 0.1667, 0.8333, 0.4344], ["C", 0.0, 0.0, 0.4344], ["C", 0.1667, 0.3333, 0.4344], ["C", 0.3333, 0.6667, 0.4344], ["C", 0.3333, 0.1667, 0.4344], ["C", 0.5, 0.5, 0.4344], ["C", 0.6667, 0.8333, 0.4344], ["C", 0.5, 1.0, 0.4344], ["C", 0.6667, 0.3333, 0.4344], ["C", 0.8333, 0.6667, 0.4344], ["C", 0.8333, 0.1667, 0.4344], ["Si", 1.0, 0.5, 0.3916], ["Si", 0.1667, 0.8333, 0.3916], ["Si", 0.0, 0.0, 0.3916], ["Si", 0.1667, 0.3333, 0.3916], ["Si", 0.3333, 0.6667, 0.3916], ["Si", 0.3333, 0.1667, 0.3916], ["Si", 0.5, 0.5, 0.3916], ["Si", 0.6667, 0.8333, 0.3916], ["Si", 0.5, 1.0, 0.3916], ["Si", 0.6667, 0.3333, 0.3916], ["Si", 0.8333, 0.6667, 0.3916], ["Si", 0.8333, 0.1667, 0.3916], ["C", 0.1667, 0.6667, 0.3773], ["C", 0.3333, 0.0, 0.3773], ["C", 0.1667, 0.1667, 0.3773], ["C", 0.3333, 0.5, 0.3773], ["C", 0.5, 0.8333, 0.3773], ["C", 0.5, 0.3333, 0.3773], ["C", 0.6667, 0.6667, 0.3773], ["C", 0.8333, 0.0, 0.3773], ["C", 0.6667, 0.1667, 0.3773], ["C", 0.8333, 0.5, 0.3773], ["C", 0.0, 0.8333, 0.3773], ["C", 0.0, 0.3333, 0.3773], ["H", 0.1667, 0.6667, 0.3532], ["H", 0.3333, 0.0, 0.3532], ["H", 0.1667, 0.1667, 0.3532], ["H", 0.3333, 0.5, 0.3532], ["H", 0.5, 0.8333, 0.3532], ["H", 0.5, 0.3333, 0.3532], ["H", 0.6667, 0.6667, 0.3532], ["H", 0.8333, 0.0, 0.3532], ["H", 0.6667, 0.1667, 0.3532], ["H", 0.8333, 0.5, 0.3532], ["H", 0.0, 0.8333, 0.3532], ["H", 0.0, 0.3333, 0.3532], ["Si", 0.997, 0.4955, 0.9996], ["Si", 0.1635, 0.8312, 0.0003], ["Si", 0.9927, 0.9935, 0.9997], ["Si", 0.1684, 0.3384, 0.999], ["Si", 0.3326, 0.6679, 1.0], ["Si", 0.3321, 0.1617, 0.9984], ["Si", 0.497, 0.4989, 0.9988], ["Si", 0.6648, 0.8305, 0.9999], ["Si", 0.4989, 0.9974, 0.0001], ["Si", 0.6659, 0.3324, 0.9996], ["Si", 0.8323, 0.6614, 0.0005], ["Si", 0.8315, 0.1639, 1.0], ["C", 0.1642, 0.6648, 0.0135], ["C", 0.3316, 0.9976, 0.014], ["C", 0.1646, 0.1651, 0.0116], ["C", 0.3335, 0.5013, 0.0142], ["C", 0.4994, 0.8321, 0.0142], ["C", 0.4972, 0.3312, 0.0127], ["C", 0.6651, 0.6633, 0.0133], ["C", 0.8308, 0.9975, 0.0145], ["C", 0.6653, 0.1656, 0.0137], ["C", 0.8317, 0.4964, 0.0147], ["C", 0.9977, 0.831, 0.0144], ["C", 0.9995, 0.3307, 0.0137], ["Si", 0.1661, 0.6662, 0.0565], ["Si", 0.333, 0.9997, 0.0567], ["Si", 0.1662, 0.1664, 0.0559], ["Si", 0.3334, 0.5003, 0.0567], ["Si", 0.4999, 0.833, 0.0568], ["Si", 0.4993, 0.3329, 0.0562], ["Si", 0.6661, 0.6658, 0.0564], ["Si", 0.8329, 0.9995, 0.0569], ["Si", 0.6665, 0.1666, 0.0566], ["Si", 0.833, 0.4991, 0.0569], ["Si", 0.9995, 0.8329, 0.0569], ["Si", 1.0, 0.3327, 0.0565], ["C", 0.1667, 0.5, 0.071], ["C", 0.3333, 0.8333, 0.071], ["C", 0.1667, 1.0, 0.071], ["C", 0.3333, 0.3333, 0.071], ["C", 0.5, 0.6667, 0.071], ["C", 0.5, 0.1667, 0.071], ["C", 0.6667, 0.5, 0.071], ["C", 0.8333, 0.8333, 0.071], ["C", 0.6667, 1.0, 0.071], ["C", 0.8333, 0.3333, 0.071], ["C", 0.0, 0.6667, 0.071], ["C", 0.0, 0.1667, 0.071], ["Si", 0.1667, 0.5, 0.1138], ["Si", 0.3333, 0.8333, 0.1138], ["Si", 0.1667, 1.0, 0.1138], ["Si", 0.3333, 0.3333, 0.1138], ["Si", 0.5, 0.6667, 0.1138], ["Si", 0.5, 0.1667, 0.1138], ["Si", 0.6667, 0.5, 0.1138], ["Si", 0.8333, 0.8333, 0.1138], ["Si", 0.6667, 1.0, 0.1138], ["Si", 0.8333, 0.3333, 0.1138], ["Si", 0.0, 0.6667, 0.1138], ["Si", 0.0, 0.1667, 0.1138], ["C", 0.1667, 0.6667, 0.128], ["C", 0.3333, 0.0, 0.128], ["C", 0.1667, 0.1667, 0.128], ["C", 0.3333, 0.5, 0.128], ["C", 0.5, 0.8333, 0.128], ["C", 0.5, 0.3333, 0.128], ["C", 0.6667, 0.6667, 0.128], ["C", 0.8333, 0.0, 0.128], ["C", 0.6667, 0.1667, 0.128], ["C", 0.8333, 0.5, 0.128], ["C", 0.0, 0.8333, 0.128], ["C", 0.0, 0.3333, 0.128], ["Si", 0.1667, 0.6667, 0.1707], ["Si", 0.3333, 0.0, 0.1707], ["Si", 0.1667, 0.1667, 0.1707], ["Si", 0.3333, 0.5, 0.1707], ["Si", 0.5, 0.8333, 0.1707], ["Si", 0.5, 0.3333, 0.1707], ["Si", 0.6667, 0.6667, 0.1707], ["Si", 0.8333, 0.0, 0.1707], ["Si", 0.6667, 0.1667, 0.1707], ["Si", 0.8333, 0.5, 0.1707], ["Si", 0.0, 0.8333, 0.1707], ["Si", 0.0, 0.3333, 0.1707], ["C", 1.0, 0.5, 0.1848], ["C", 0.1667, 0.8333, 0.1848], ["C", 0.0, 0.0, 0.1848], ["C", 0.1667, 0.3333, 0.1848], ["C", 0.3333, 0.6667, 0.1848], ["C", 0.3333, 0.1667, 0.1848], ["C", 0.5, 0.5, 0.1848], ["C", 0.6667, 0.8333, 0.1848], ["C", 0.5, 1.0, 0.1848], ["C", 0.6667, 0.3333, 0.1848], ["C", 0.8333, 0.6667, 0.1848], ["C", 0.8333, 0.1667, 0.1848], ["Si", 1.0, 0.5, 0.2275], ["Si", 0.1667, 0.8333, 0.2275], ["Si", 0.0, 0.0, 0.2275], ["Si", 0.1667, 0.3333, 0.2275], ["Si", 0.3333, 0.6667, 0.2275], ["Si", 0.3333, 0.1667, 0.2275], ["Si", 0.5, 0.5, 0.2275], ["Si", 0.6667, 0.8333, 0.2275], ["Si", 0.5, 1.0, 0.2275], ["Si", 0.6667, 0.3333, 0.2275], ["Si", 0.8333, 0.6667, 0.2275], ["Si", 0.8333, 0.1667, 0.2275], ["C", 0.1667, 0.6667, 0.2418], ["C", 0.3333, 0.0, 0.2418], ["C", 0.1667, 0.1667, 0.2418], ["C", 0.3333, 0.5, 0.2418], ["C", 0.5, 0.8333, 0.2418], ["C", 0.5, 0.3333, 0.2418], ["C", 0.6667, 0.6667, 0.2418], ["C", 0.8333, 0.0, 0.2418], ["C", 0.6667, 0.1667, 0.2418], ["C", 0.8333, 0.5, 0.2418], ["C", 0.0, 0.8333, 0.2418], ["C", 0.0, 0.3333, 0.2418], ["H", 0.1667, 0.6667, 0.266], ["H", 0.3333, 0.0, 0.266], ["H", 0.1667, 0.1667, 0.266], ["H", 0.3333, 0.5, 0.266], ["H", 0.5, 0.8333, 0.266], ["H", 0.5, 0.3333, 0.266], ["H", 0.6667, 0.6667, 0.266], ["H", 0.8333, 0.0, 0.266], ["H", 0.6667, 0.1667, 0.266], ["H", 0.8333, 0.5, 0.266], ["H", 0.0, 0.8333, 0.266], ["H", 0.0, 0.3333, 0.266], ["Zr", 0.6763, 0.2619, 0.7535], ["O", 0.8453, 0.6868, 0.6591], ["O", 0.9535, 0.6212, 0.7899], ["O", 0.1707, 0.838, 0.6545], ["O", 0.2989, 0.3555, 0.9024], ["Zr", 0.7013, 0.0188, 0.6866], ["Zr", 0.6312, 0.1462, 0.871], ["O", 0.1601, 0.8399, 0.9628], ["O", 0.8992, 0.6438, 0.858], ["O", 0.8421, 0.8385, 0.9044], ["O", 0.4658, 0.1677, 0.8443], ["O", 0.4972, 0.0912, 0.7652], ["Zr", 0.0913, 0.646, 0.8722], ["O", 0.4994, 0.9396, 0.8494], ["O", 0.3311, 0.3634, 0.8268], ["O", 0.8425, 0.2731, 0.7773], ["Zr", 0.2645, 0.0698, 0.7478], ["O", 0.0716, 0.2281, 0.849], ["O", 0.703, 0.5077, 0.9096], ["O", 0.6653, 0.1577, 0.7115], ["O", 0.7911, 0.0884, 0.8496], ["O", 0.2354, 0.6321, 0.7678], ["O", 0.6555, 0.3293, 0.657], ["O", 0.3356, 0.6693, 0.9627], ["O", 0.4883, 0.8096, 0.7908], ["Zr", 0.5064, 0.2108, 0.6904], ["O", 0.1685, 0.3342, 0.6569], ["O", 0.1616, 0.798, 0.8385], ["O", 0.8259, 0.1527, 0.963], ["O", 0.347, 0.2333, 0.7137], ["O", 0.6733, 0.6812, 0.7152], ["Zr", 0.3436, 0.5313, 0.9344], ["Zr", 0.065, 0.6479, 0.7524], ["Zr", 0.1374, 0.4707, 0.6929], ["O", 0.3308, 0.5251, 0.7089], ["Zr", 0.9104, 0.28, 0.8244], ["O", 0.6473, 0.4046, 0.7804], ["Zr", 0.9494, 0.761, 0.821], ["O", 0.059, 0.462, 0.8504], ["O", 0.7809, 0.2847, 0.9019], ["Ca", 0.2639, 0.0112, 0.8681], ["O", 0.5058, 0.0128, 0.6565], ["Ca", 0.3795, 0.9532, 0.809], ["O", 0.7389, 0.2919, 0.8359], ["O", 0.3326, 0.1495, 0.9607], ["Ca", 0.1417, 0.1675, 0.9342], ["O", 0.6673, 0.8337, 0.9631], ["O", 0.2424, 0.5738, 0.8962], ["Ca", 0.7169, 0.9002, 0.8056], ["Ca", 0.8376, 0.4995, 0.6881], ["Zr", 0.2391, 0.4247, 0.8642], ["O", 0.4898, 0.9909, 0.9631], ["Zr", 0.0129, 0.2592, 0.7563], ["O", 0.1535, 0.9768, 0.9124], ["Zr", 0.5091, 0.6491, 0.6874], ["O", 0.3211, 0.1502, 0.7934], ["O", 0.6007, 0.5038, 0.8454], ["O", 0.6693, 0.3391, 0.9623], ["O", 0.986, 0.4364, 0.7289], ["Ca", 0.4138, 0.851, 0.7469], ["O", 0.2016, 0.8688, 0.7623], ["Zr", 0.1685, 0.1696, 0.6862], ["O", 0.0118, 0.4949, 0.6579], ["Zr", 0.9194, 0.016, 0.8667], ["O", 0.3367, 0.1729, 0.6568], ["Zr", 0.3187, 0.8406, 0.6813], ["O", 0.2907, 0.8294, 0.8958], ["O", 0.5227, 0.6533, 0.8987], ["O", 0.1865, 0.3609, 0.9618], ["O", 0.9973, 0.6432, 0.9123], ["O", 0.8071, 0.7607, 0.7855], ["Zr", 0.3602, 0.5911, 0.795], ["O", 0.4639, 0.1269, 0.9033], ["O", 0.8285, 0.1604, 0.6555], ["O", 0.6158, 0.9596, 0.902], ["O", 0.9747, 0.9753, 0.9621], ["O", 0.5062, 0.558, 0.7739], ["O", 0.1233, 0.1428, 0.7607], ["O", 0.0952, 0.983, 0.7118], ["Zr", 0.836, 0.4411, 0.9316], ["O", 0.7875, 0.8161, 0.8458], ["Zr", 0.5149, 0.3372, 0.8188], ["O", 0.0067, 0.0029, 0.6577], ["Zr", 0.6982, 0.6395, 0.8793], ["O", 0.333, 0.6678, 0.6566], ["O", 0.4837, 0.497, 0.9613], ["Zr", 0.341, 0.9723, 0.9338], ["O", 0.1417, 0.3745, 0.7905], ["O", 0.6668, 0.8345, 0.6569], ["O", 0.3649, 0.6266, 0.8422], ["O", 0.8302, 0.9757, 0.7104], ["Ca", 0.4985, 0.3315, 0.9289], ["Zr", 0.1524, 0.1792, 0.8073], ["O", 0.3683, 0.0055, 0.7101], ["Zr", 0.4449, 0.7826, 0.8793], ["O", 0.1883, 0.6857, 0.7092], ["Zr", 0.9764, 0.8073, 0.9336], ["O", 0.9287, 0.1148, 0.7964], ["O", 0.0684, 0.9908, 0.8357], ["O", 0.5031, 0.5097, 0.6561], ["O", 0.9465, 0.1121, 0.9064], ["O", 0.0786, 0.2665, 0.7115], ["O", 0.5066, 0.8378, 0.7022], ["Zr", 0.6987, 0.5985, 0.7571], ["O", 0.9859, 0.4814, 0.9632], ["Zr", 0.8935, 0.834, 0.6967], ["Zr", 0.7673, 0.9935, 0.9336], ["O", 0.9084, 0.6804, 0.7261], ["O", 0.8444, 0.6568, 0.9636], ["O", 0.6412, 0.3809, 0.7203]]}, "definitions": "The barrier for holes is the channel's valence edge less the insulator's, and that for electrons is the insulator's conduction edge less the channel's. By our own rule, the glass's valence edge passes over one filled level for every 20 anions, which in oxides usually puts it 0.2 to 0.7 eV under the highest, and with nitrogen can put it further. Its conduction edge passes over up to as many empty levels that are spread over fewer than ten atoms.", "run_times": ["r²SCAN and HSE06 on the channel's crystal (8 atoms): 8 s on 16 vCPUs (Intel Xeon).", "melt, quench and vibrations of the glass with PET-MAD, 6 runs (98 atoms): 1,842 to 2,009 s each on 4 vCPUs (AMD EPYC).", "r²SCAN relaxation of the glass in the DFT code, 6 runs (98 atoms): 168 to 707 s each on 16 vCPUs (AMD EPYC, Intel Xeon).", "levels of the glass in the DFT code, once with HSE06 and twice with dielectric-dependent PBE0, 6 runs (98 atoms): 200 to 255 s each on 16 vCPUs (AMD EPYC).", "melt and quench of the insulator on the channel with PET-MAD, 10 runs (278 atoms): 494 to 1,716 s each on 16 vCPUs (AMD EPYC, Intel Xeon).", "r²SCAN relaxation of the stack in the DFT code, 10 runs (374 atoms): 199 to 509 s each on 16 vCPUs (Intel Xeon)."]}